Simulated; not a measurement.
{"property": "binding of a point defect to a dislocation", "host": "AlP", "host_structure": "zinc-blende", "dislocation": "30° Shockley partial", "burgers_vector": "1/6⟨112⟩, 2.24 Å long", "line": "⟨110⟩", "glide_plane": "{111}", "core": "Al core", "form": "glide set, with its core atoms paired along the line", "defect": "Cd in place of Al", "series": ["Substitutes for Al, and its vacancy, at the 30° Shockley partial (Al core) in AlP, by defect", "Cd in place of Al at the dislocations of AlP, by dislocation"], "definition": "The defect's energy in the perfect crystal less that at its best place found at the core, each over the same cell without it, so that a positive value means attraction. The defect is defined by the atoms added and removed, and may take any shape. The main value has the Fermi level 55% of the way up each method's own gap, which is about as near to the middle as the clean cores stay neutral in HSE06, and on each side the charge that HSE06 makes stable there, among those found. The cores' own bands keep their filling.", "cell": "A periodic cell of 576 atoms, 15.5 Å long along the line, has two straight dislocations of opposite sign, joined by a ribbon of intrinsic stacking fault. Each lies 19 Å from the nearest other, and the cell was strained to cancel its mean stress, except along the line. The two cores are chemically unlike, and can carry opposite charges, which shifts each one's electrostatic potential. One dislocation takes the defect.", "method": "Plane-wave PAW DFT in our DFT code, at 0 K, with no vibrations or spin–orbit coupling. Every run has a cutoff of 330 eV (the middle of its fade, and below the program's default for many elements) and Gaussian smearing of 0.01 eV. r²SCAN relaxed the structures, at its own lattice. The values in HSE06 and a dielectric-dependent r²SCAN hybrid (13.6% exact exchange, which is 1/ε∞ in r²SCAN) are single points on those. Each supercell's energy follows our DFT code's search for lower electronic states, magnetic ones included. The reference is a perfect supercell of 576 atoms with the same length along the line. Forces are under 0.02 eV/Å, at the k-point (¼, ¼, ¼). Charged cells have Kumagai and Oba's correction, with r²SCAN's static permittivity (a mean of 9.5), and the two cells are aligned by the potential at the atoms farthest from the cores. A charge counts only where our own test finds its carriers bound to the defect, and not spread through the cell or along a core. A carrier that only a hybrid's own relaxation would trap is missed.", "search": "At the core the learned potential PET-MAD made 62 relaxations, from unlike sites and from random leaps. At each charge of the main search another learned potential relaxed 40 starts. DFT relaxed 28 structures: the lowest of those and some sites picked for their strain or bonding, and at other charges its own lowest and some with a bond opened. The perfect crystal was searched likewise, with 8 in DFT.", "known_errors": "This kind of calculation missed its small check against measurements. In Si, r²SCAN binds neutral O 44% and neutral B 90% more strongly than measured, and neutral Au 53% more weakly, though measurements average over sites. A weaker check of sites, mostly against images of nitride alloys, passed with 9 of 10: in eight cases in GaN, AlN and diamond (four from one experiment) r²SCAN puts the solute on the observed side of the core, as its size alone would, and in GaN it picks the dislocation that gathers more Al, but not the one that gathers more Mg. Binding energies in other hosts, and the charge levels, are unchecked. In 15 repeats, a cell with 1.8 times the atoms changed r²SCAN's binding by 0.025 eV (3%) on average, and by up to 0.08 eV (20%) for a charged dopant in GaAs. In 5, a longer line changed it by 0.016 eV (1%) on average. In 29 random cases, two searches from different seeds, one twice as wide and neither with exchanges of atoms, gave main values within 0.05 eV in 25. For a vacancy and an interstitial in SiC they differed by 0.6 and 0.7 eV (19 and 66%). In 6 cases the energy at some charge differed by over 0.1 eV, so the other charges and the levels are less sure. On 67 bindings in 14 semiconductors, r²SCAN in VASP differed by 0.024 eV (2%) on average, and at most by 0.18 eV (43%), for Cu in InP. That leaves out five in which VASP ended in another spin state, and those in which it gave no value. In 58 tests of r²SCAN, PBEsol and RPBE on small cells, these settings gave forces within 0.5% of those at 600 eV with the default cores.", "doubts": ["A charged defect's binding here includes the electrostatic potential of a charged line, which depends on the distance to the other core, and in a real crystal on its screening.", "Some of these results are doubtful; see the notes after them."], "charge": {"at_the_core": 1, "in_the_perfect_crystal": -1}, "binding_energy_eV": {"r²SCAN": 1.11, "HSE06": 1.25, "dielectric-dependent r²SCAN hybrid": 1.19}, "agreement": "All find attraction. They span 0.14 eV, or 12% of their mean size.", "by_charge": {"+3": {"r²SCAN at the core": "3 P at 2.44–2.45 Å, 0.0 μB, but not stable while the clean core is neutral, so the core itself may hold these carriers", "r²SCAN in the perfect crystal": "leaves holes in a band"}, "+2": {"r²SCAN at the core": "3 P at 2.44–2.46 Å, 1.0 μB, but not stable while the clean core is neutral, so the core itself may hold these carriers", "r²SCAN in the perfect crystal": "leaves holes in a band"}, "+1": {"r²SCAN at the core": "3 P at 2.44–2.46 Å, 0.0 μB", "r²SCAN in the perfect crystal": "4 P at 2.52–2.54 Å, 2.0 μB", "binding_eV": {"r²SCAN": 3.03, "HSE06": 3.48}}, "0": {"r²SCAN at the core": "3 P + 1 Al at 2.46–2.96 Å, 1.0 μB", "r²SCAN in the perfect crystal": "4 P at 2.51–2.59 Å, 1.0 μB", "binding_eV": {"r²SCAN": 1.37}}, "−1": {"r²SCAN at the core": "4 P at 2.55–2.56 Å, 0.0 μB", "r²SCAN in the perfect crystal": "4 P at 2.52 Å, 0.0 μB", "binding_eV": {"r²SCAN": 0.16, "HSE06": 0.17}}}, "charge_levels": {"about": "Transitions between the charges that count, in eV above the perfect crystal's valence edge, so with no shallow, hydrogen-like ones. HSE06 has only the charges that r²SCAN makes stable in or near its gap, at the core or in the crystal. The core's are given only within the window in which the clean core stays neutral, as judged by the clean array's bands and by opening a bond to trap two carriers. Here it's narrowed by a deeper trap, which separate runs found by relaxing a guest's charged form without the guest.", "r²SCAN": {"crystal's_gap": 1.92, "in_the_perfect_crystal": {"0/−1": 0.22}, "window": [1.04, 1.85], "at_the_core": {"+1/−1": 1.54}, "binding_eV_with_the_Fermi_level_at_the_window's_ends": [1.15, 0.16]}, "HSE06": {"crystal's_gap": 2.28, "in_the_perfect_crystal": {"0/−1": 0.32}, "window": [1.26, 2.28], "at_the_core": {"+1/−1": 1.8}, "binding_eV_with_the_Fermi_level_at_the_window's_ends": [1.24, 0.17]}}, "by_place": {"about": "r²SCAN's binding at each unlike place that it relaxed, with the charge −1 there and in the perfect crystal. It leaves out 3 where the defect didn't hold that charge or the other dislocation changed, which may be lower.", "columns": ["x from the core's middle (Å)", "y", "the clean site's volume (% over the crystal's)", "nearest atoms", "binding (eV)"], "rows": [[1.8, -2.8, 4.5, "4 P at 2.55–2.56 Å", 0.16], [1.8, -2.8, 3.7, "4 P at 2.54–2.57 Å", 0.15], [-1.6, -2.8, 2.1, "4 P at 2.52–2.57 Å", 0.08], [-9.5, -9.2, 0.1, "4 P at 2.52 Å", -0.01, "between the dislocations"], [0.2, 0.5, 3.0, "3 P + 1 Al at 2.51–2.62 Å", -0.35], [-1.0, 3.6, -4.9, "4 P at 2.49–2.53 Å", -0.46]]}, "structures_in_r²SCAN": {"about": "Of the main states. Atoms are given in Å from the guest, with z along the line, and at the core y normal to {111}. The crystal's nearest neighbours are 2.37 Å apart. A Löwdin charge depends on its basis, and suits only a comparison of the two places.", "clean_core": {"period_ang": 7.75, "in_7.75_ang_of_line": {"rings_of_3_4_5_or_7_atoms": {"5": 3}, "atoms_without_their_four_usual_neighbours": {"Al bonded to 1 Al and 3 P": 2}}, "shortest_and_longest_bonds_ang": {"Al–P": [2.32, 2.46], "Al–Al": [2.59, 2.59]}, "least_and_greatest_bond_angle_deg": [87, 127]}, "at_the_core": {"ang_from_the_core's_middle": 0.5, "side": "the extra half-plane's (compressed)", "clean_site's_Voronoi_volume_percent_over_the_crystal's": 3.0, "clean_site's_neighbours": {"Al": 1, "P": 3}, "electron's_potential_energy_at_the_clean_site_over_the_far_atoms'_eV": 0.91, "nearest_atoms": "3 P at 2.44–2.46 Å", "ang_off_its_site": 0.74, "host_atoms_that_moved_over_0.3_bonds": 0, "Lowdin_charge_e": 1.26, "moment_added_to_the_cell_muB": 0.0, "charge_correction_eV": 0.08, "atoms": ["Cd 0.00 0.00 0.00", "P -2.16 -1.07 0.36", "P 2.14 -1.06 -0.58", "P 0.01 2.46 -0.03", "Al 3.11 -0.19 1.44", "Al -3.17 -0.18 -1.59", "Al 2.24 3.07 -0.23", "Al -1.12 3.10 1.91", "Al -1.12 3.09 -1.94", "Al -1.79 -3.38 0.64", "Al 1.77 -3.38 -0.87", "Al -3.22 -0.19 2.23", "P 1.88 -0.96 3.34", "Al 0.01 0.05 -4.00", "Al 3.18 -0.17 -2.46", "P -1.99 -0.99 -3.52"]}, "in_the_perfect_crystal": {"nearest_atoms": "4 P at 2.52 Å", "ang_off_its_site": 0.0, "host_atoms_that_moved_over_0.3_bonds": 0, "Lowdin_charge_e": 1.32, "moment_added_to_the_cell_muB": 0.0, "charge_correction_eV": 0.08, "atoms": ["Cd 0.00 0.00 0.00", "P 1.19 -0.84 2.05", "P 1.19 -0.84 -2.05", "P -2.38 -0.84 0.00", "P 0.00 2.52 0.00", "Al 0.02 -0.02 -3.88", "Al 0.02 -0.02 3.88", "Al -3.38 -0.02 -1.93", "Al -1.11 3.19 -1.93", "Al -3.38 -0.02 1.93", "Al -1.11 3.19 1.93", "Al -2.26 -3.17 0.00", "Al 2.23 3.19 0.00", "Al 3.36 -0.02 -1.96", "Al 1.14 -3.17 -1.96", "Al 1.14 -3.17 1.96", "Al 3.36 -0.02 1.96"]}}, "notes_on_the_results": {"doubts": ["In HSE06 the clean cell would itself take up charge at that Fermi level, so the neutral line isn't the true reference there."]}, "run_times": ["r²SCAN relaxation of the host alone in the dipole's cell, with a search for lower electronic states, in our DFT code (576 atoms): 26 s on one H100.", "a search of a defect's sites and shapes, with the learned potential PET-MAD, 2 runs (576 atoms): 212 to 323 s each on 16 vCPUs (AMD EPYC).", "r²SCAN relaxation of the defect in the dipole's cell, with a search for lower electronic states, in our DFT code, 28 runs (576 atoms): 26 to 72 s each on one H100.", "relaxations with a learned potential, and not DFT, 10 runs (576 atoms): 2 to 9 s each on one shared H100.", "r²SCAN relaxation of the host after the guest has left, in the dipole's cell, with a search for lower electronic states, in our DFT code, 2 runs (576 atoms): 36 to 48 s each on one H100.", "HSE06 single point of the defect in the dipole's cell, with a search for lower electronic states, in our DFT code, 4 runs (576 atoms): 46 to 50 s each on one H100.", "HSE06 single point of the host alone in the dipole's cell, with a search for lower electronic states, in our DFT code (576 atoms): 45 s on one H100.", "r²SCAN relaxation of carriers that the clean core traps, in the dipole's cell, with a search for lower electronic states, in our DFT code, 2 runs (576 atoms): 24 to 43 s each on one H100.", "HSE06 single point of carriers that the clean core traps, in the dipole's cell, with a search for lower electronic states, in our DFT code (576 atoms): 45 s on one H100.", "dielectric-dependent r²SCAN hybrid single point of the defect in the dipole's cell, with a search for lower electronic states, in our DFT code (576 atoms): 68 s on one H100.", "dielectric-dependent r²SCAN hybrid single point of the host alone in the dipole's cell, with a search for lower electronic states, in our DFT code (576 atoms): 65 s on one H100.", "r²SCAN relaxation of the host alone in the perfect supercell, with a search for lower electronic states, in our DFT code (576 atoms): 24 s on one H100.", "r²SCAN relaxation of the defect in the perfect supercell, with a search for lower electronic states, in our DFT code, 8 runs (576 atoms): 25 to 106 s each on one H100.", "HSE06 single point of the defect in the perfect supercell, with a search for lower electronic states, in our DFT code, 3 runs (576 atoms): 48 to 231 s each on one H100.", "HSE06 single point of the host alone in the perfect supercell, with a search for lower electronic states, in our DFT code (576 atoms): 44 s on one H100.", "dielectric-dependent r²SCAN hybrid single point of the defect in the perfect supercell, with a search for lower electronic states, in our DFT code (576 atoms): 72 s on one H100.", "dielectric-dependent r²SCAN hybrid single point of the host alone in the perfect supercell, with a search for lower electronic states, in our DFT code (576 atoms): 68 s on one H100."]}